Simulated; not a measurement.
{"formula": "Rb4Au2SbP", "space_group": "Amm2", "property": "electric field gradients and quadrupole couplings", "method": {"name": "r²SCAN+rVV10", "program": "dft", "known_error": "These runs use's own PAW data, which differ from the ground state's."}, "notes": ["The gradients are for atoms at rest. Vzz is the tensor's principal value of largest size. A coupling is the size of eQVzz/h, for the isotope's tabulated quadrupole moment Q (Stone, IAEA, INDC(NDS)-0833, 2021). A site's number counts its element's sites in the structure's order.", "Spin–orbit coupling is left out, which can move the gradients at and beside Au and Sb. In our tests it moved some heavy elements' by next to nothing, and Bi's in Bi₂Se₃ by over half.", "The remaining notes are on the crystal's structure and ground state.", "The gap in r²SCAN+rVV10 is typically 20 to 30% too narrow, by our tests."], "caution": "Some of these results are doubtful; see the notes after them.", "values": {"sites": {"Rb1": {"Vzz_1e21_V_per_m2": 2.01, "asymmetry": 0.81, "isotope": "87Rb", "quadrupole_coupling_size_MHz": 6.49, "highest_NQR_line_MHz": 3.59}, "Rb2": {"Vzz_1e21_V_per_m2": -2.84, "asymmetry": 0.54, "isotope": "87Rb", "quadrupole_coupling_size_MHz": 9.15, "highest_NQR_line_MHz": 4.79}, "Au": {"Vzz_1e21_V_per_m2": -54.3, "asymmetry": 0.04, "Vzz_axis": "along its bonds to P and Sb", "isotope": "197Au", "quadrupole_coupling_size_MHz": 718, "highest_NQR_line_MHz": 359}, "Sb": {"Vzz_1e21_V_per_m2": -13.9, "asymmetry": 0.35, "isotope": "121Sb", "quadrupole_coupling_size_MHz": 183, "highest_NQR_line_MHz": 53.6}, "P": {"Vzz_1e21_V_per_m2": -3.44, "asymmetry": 0.1}}}, "structure": {"cell": {"a": 6.64, "b": 10.563, "c": 7.681}, "sites": [["Rb", "4d", 0, 0.1638, 0], ["Rb", "4e", 0.5, 0.1742, 0.3189], ["Au", "4c", 0.2724, 0, 0.6826], ["Sb", "2a", 0, 0, 0.4281], ["P", "2b", 0.5, 0, 0.923]], "relaxed_in": "r²SCAN+rVV10", "starting_structure": "a calculated one from the Open Quantum Materials Database"}, "ground_state": {"method": "r²SCAN+rVV10", "program": "dft", "energy_above_hull_meV_per_atom": 4, "magnetic_order": "none"}, "notes_on_the_results": {"notes": ["Among the atoms of Au, Vzz lies along 2 different directions.", "By Löwdin's projections in the DFT code, Au's d orbitals hold 9.76 electrons, and dxy + dx²−y² − (dxz + dyz)/2 − dz² is +0.18, with z along the axis of Vzz. These counts move charge from anions to cations, so they compare only between sites with like neighbours, and to about 0.03 electron. A positive imbalance makes Vzz more positive, but uneven p orbitals, which aren't counted, often outweigh it.", "The gradient at Au is less sure than the known error says. Those of linear gold(I) were 11 to 38% too small, and those of square-planar gold(III) up to 1.9 mm/s off, most of all where the measured one is near zero.", "Where the asymmetry is near 1, Vzz's sign and axis say little."]}, "run_times": {"this_property": ["r²SCAN+rVV10 single point with electric field gradients (8 atoms, 144 k-points): 40 s on 4 vCPUs (Intel Xeon).", "r²SCAN+rVV10 single point (8 atoms, 144 k-points): 54 s on 4 vCPUs (Intel Xeon).", "Together these used 6.3 vCPU-minutes."]}}